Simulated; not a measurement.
{"formula": "CuTi(PO4)2", "space_group": "P2_1/m", "property": "orbital make-up of the electronic states", "method": {"name": "r²SCAN+U (U = 3 eV on Cu and 1.4 eV on Ti), with Löwdin's projections of the states", "program": "our DFT code", "known_error": "In our tests on eleven compounds of Cr to Ni, VASP's U, which acts on other orbitals than our DFT code's, gave the d states 1 to 9 points more of the valence edge, in one made the lowest empty state another band's, and moved the d states' centre up by up to 0.4 eV and the anion's p down by up to 0.6 in the five where those were compared, while another choice of orbitals often changes a share by 10 to 60% of itself."}, "notes": ["Our DFT code projects the states on free atoms' orbitals, made orthogonal by Löwdin's method, and our own script averages over energy, so counts and shares are approximate.", "A shell's centre is the mean energy of the middle 80% of its filled states, over all its element's atoms, and its marks are the means around their 10% and 90% points. Its count includes its share of the bonds, so a formally empty shell has one too.", "What a shell has below the lowest energy that is counted, as in the 2s bands of N, O and F, is left out, so its count can be short.", "Energies are from the valence-band top, and states are counted down to −12 eV. A shell may have gaps between its marks, so its centre is a mean and needn't be a level. Weight in a distant band can pull a mark far out, and the centre too.", "The U lowers the filled states of the shell that it acts on and raises the empty ones, so these figures depend on its size.", "The shares of the highest filled and the lowest empty state are means over any states that are degenerate with them. Those within 0.3 eV can differ, since a flatter band nearby can outweigh that state.", "The rest of the states lies in shells that aren't named, such as most elements' outer s, or in no orbital, as between the atoms. Most metals' empty p shells aren't projected on, so their neighbours' counts and shares take in part of that weight.", "The remaining notes are on the crystal's structure and ground state.", "In our tests on ten oxides and oxychlorides of divalent Cu, the gap in r²SCAN with a U missed measured ones by 0.4 eV on average, and was from 1.0 too narrow to 0.4 too wide.", "r²SCAN+U can choose the wrong magnetic order, or give one to a crystal that really has none."], "caution": "The crystal's structure or ground state is in some doubt; see the notes after the results.", "values": {"filled_shells": {"Cu 3d": {"electrons_per_atom": 9.2, "centre_eV": -2.9, "lower_mark_eV": -5.2, "upper_mark_eV": -0.9}, "Ti 3d": {"electrons_per_atom": 1.9, "centre_eV": -3.67, "lower_mark_eV": -6.9, "upper_mark_eV": -1.0}, "P 3p": {"electrons_per_atom": 1.0, "centre_eV": -5.22, "lower_mark_eV": -6.4, "upper_mark_eV": -2.4}, "O 2p": {"electrons_per_atom": 5.0, "centre_eV": -3.0, "lower_mark_eV": -6.5, "upper_mark_eV": -0.6}}, "shares_within_0.3_eV_of_the_valence_band_top_percent": {"O 2p": 83, "Cu 3d": 13, "Ti 3d": 1, "the rest": 2}, "shares_within_0.3_eV_of_the_conduction_band_bottom_percent": {"Cu 3d": 64, "O 2p": 17, "Ti 3d": 10, "P 3p": 1, "the rest": 7}, "shares_of_the_highest_filled_state_percent": {"O 2p": 90, "Cu 3d": 8, "the rest": 1}, "shares_of_the_lowest_empty_state_percent": {"Cu 3d": 65, "O 2p": 15, "Ti 3d": 11, "P 3p": 1, "the rest": 8}}, "structure": {"cell": {"a": 4.872, "b": 5.898, "c": 9.751, "beta": 90.94}, "sites": [["Cu", "2e", 0.0896, 0.25, 0.2154], ["Ti", "2e", 0.4521, 0.25, 0.7233], ["P", "2e", 0.5817, 0.25, 0.4024], ["P", "2e", 0.8863, 0.25, 0.9056], ["O", "2e", 0.1867, 0.25, 0.8644], ["O", "2e", 0.2726, 0.25, 0.3852], ["O", "2e", 0.6515, 0.25, 0.5573], ["O", "2e", 0.8568, 0.25, 0.0582], ["O", "4f", 0.2749, 0.5534, 0.1672], ["O", "4f", 0.2844, 0.5398, 0.6659]], "relaxed_in": "r²SCAN+U (U = 3 eV on Cu and 1.4 eV on Ti)", "starting_structure": "a calculated one from the Materials Project"}, "ground_state": {"method": "r²SCAN+U", "program": "our DFT code", "energy_above_hull_meV_per_atom": 24, "magnetic_order": "antiferromagnetic"}, "notes_on_the_results": {"notes": ["The remaining notes are on the crystal's structure and ground state.", "Learned potentials relaxed some other structures of this formula and put them higher, and DFT didn't calculate them, so one may still be lower.", "The electrons with a U may settle in several states, and this is the lowest that a search found in this cell."]}, "run_times": {"this_property": ["Our DFT code, r²SCAN+U single point with density of states (48 atoms, 48 k-points, 384-point k-mesh for the density of states, spin-polarised): 4.4 min on 16 vCPUs (AMD EPYC)."]}}